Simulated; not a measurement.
{"formula": "Sr5PbS6", "space_group": "C2/m", "property": "electric field gradients and quadrupole couplings", "method": {"name": "r²SCAN+rVV10", "program": "dft", "known_error": "In our tests on 74 crystals, 83 quadrupole couplings of various elements lay typically 10% from the measured ones, and within 25% four times in five, though small ones can be far off."}, "notes": ["The gradients are for atoms at rest. Vzz is the tensor's principal value of largest size. A coupling is the size of eQVzz/h, for the isotope's tabulated quadrupole moment Q (Stone, IAEA, INDC(NDS)-0833, 2021). A site's number counts its element's sites in the structure's order.", "Spin–orbit coupling is left out, which can move the gradients at and beside Pb. In our tests it moved some heavy elements' by next to nothing, and Bi's in Bi₂Se₃ by over half.", "We haven't compared a gradient at Pb with measurement, so the known error doesn't cover it.", "The remaining notes are on the crystal's structure and ground state.", "The gap in r²SCAN+rVV10 is typically 20 to 30% too narrow, by our tests."], "caution": "Some of these results are doubtful; see the notes after them.", "values": {"sites": {"Sr1": {"Vzz_1e21_V_per_m2": -0.27, "asymmetry": 0.9, "isotope": "87Sr", "quadrupole_coupling_size_MHz": 2.01, "highest_NQR_line_MHz": 0.312}, "Sr2": {"Vzz_1e21_V_per_m2": -0.185, "asymmetry": 0.03, "isotope": "87Sr", "quadrupole_coupling_size_MHz": 1.36, "highest_NQR_line_MHz": 0.227}, "Sr3": {"Vzz_1e21_V_per_m2": -0.125, "asymmetry": 0.12, "isotope": "87Sr", "quadrupole_coupling_size_MHz": 0.921, "highest_NQR_line_MHz": 0.153}, "Pb": {"Vzz_1e21_V_per_m2": 0.35, "asymmetry": 0.01}, "S1": {"Vzz_1e21_V_per_m2": 2.97, "asymmetry": 0.04, "Vzz_axis": "along its bonds to Pb and Sr", "isotope": "33S", "quadrupole_coupling_size_MHz": 4.98, "highest_NQR_line_MHz": 2.49}, "S2": {"Vzz_1e21_V_per_m2": 3.02, "asymmetry": 0.02, "Vzz_axis": "along its bonds to Pb and Sr", "isotope": "33S", "quadrupole_coupling_size_MHz": 5.07, "highest_NQR_line_MHz": 2.53}}}, "structure": {"cell": {"a": 7.358, "b": 12.744, "c": 7.356, "beta": 109.47}, "sites": [["Sr", "2a", 0, 0, 0], ["Sr", "4g", 0, 0.3347, 0], ["Sr", "4h", 0, 0.167, 0.5], ["Pb", "2d", 0, 0.5, 0.5], ["S", "4i", 0.2487, 0, 0.7505], ["S", "8j", 0.249, 0.1673, 0.2491]], "relaxed_in": "r²SCAN+rVV10", "starting_structure": "a calculated one from the Alexandria database"}, "ground_state": {"method": "r²SCAN+rVV10", "program": "dft", "energy_above_hull_meV_per_atom": 6, "magnetic_order": "none"}, "notes_on_the_results": {"notes": ["By Löwdin's projections, S1's p orbital along the axis of Vzz holds 1.55 electrons, and the two across it 1.64 each on average; S2's p orbital along the axis of Vzz holds 1.55 electrons, and the two across it 1.64 each on average. These counts move charge from anions to cations, so they compare only between sites with like neighbours, and to about 0.03 electron. In our tests an imbalance of under 0.2 electron followed the gradient poorly.", "Where the asymmetry is near 1, Vzz's sign and axis say little."]}, "run_times": {"this_property": ["r²SCAN+rVV10 single point with electric field gradients (12 atoms, 5×5×5 k-mesh): 7 s on 16 vCPUs (AMD EPYC).", "r²SCAN+rVV10 single point (12 atoms, 5×5×5 k-mesh): 7 s on 16 vCPUs (AMD EPYC).", "Together these used 3.7 vCPU-minutes."]}}